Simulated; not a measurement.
{"formula": "CdTiO3", "space_group": "R-3", "property": "Seebeck coefficient against doping and temperature", "of": {"carriers": "electrons"}, "method": {"name": "Boltzmann equation at a constant relaxation time, on r²SCAN's bands with spin–orbit coupling", "program": "The DFT code and BoltzTraP2 26.3.1", "known_error": "In our only tests with gaps over 1 eV in r²SCAN, on three oxides and TiCoSb, whose gaps reach 2.2 eV, it fell short of all 14 measured coefficients, typically by a third."}, "notes": ["BoltzTraP2 interpolated the bands from 320 k-points that symmetry leaves distinct, and misses further points near the edges by about 2 meV.", "Each mass is that of one parabolic band with as many electrons and the same conductivity or Seebeck coefficient.", "The values without an axis are for grains of all orientations side by side.", "While one sign of carrier conducts, the coefficient depends on how the relaxation time changes with energy, and not on its length. The second set of values has scattering in proportion to the density of states, which in doped crystals missed measurements by more, nearly always falling short, and sometimes had the wrong sign.", "Doping only moves the Fermi level in the static crystal's bands, which is crude at 10²¹ per cm³. Phonon drag and polarons are left out, and whether the crystal can be so doped or so heated isn't calculated.", "The remaining notes are on the crystal's structure and ground state.", "In a wide-gap oxide of Ti, V, Nb, Ta, Mo or W, the gap in r²SCAN is typically 0 to 15% below the measured edge of absorption, by our tests."], "caution": "Some of these results are doubtful; see the notes after them.", "structure": {"cell": {"a": 5.247, "c": 14.866}, "sites": [["Cd", "6c", 0, 0, 0.1368], ["Ti", "6c", 0, 0, 0.3505], ["O", "18f", 0.0112, 0.3896, 0.9259]], "relaxed_in": "r²SCAN", "starting_structure": "a calculated one from the Materials Project"}, "values": {"net_doping_per_cm3": [1e+18, 1e+19, 1e+20, 1e+21], "seebeck_coefficient_microvolt_per_K": {"300 K": [-729, -530, -332, -136], "600 K": [-784, -585, -387, -188], "900 K": [-810, -612, -413, -213]}, "seebeck_coefficient_with_scattering_by_density_of_states_microvolt_per_K": {"300 K": [-719, -521, -323, -130], "600 K": [-772, -573, -375, -175], "900 K": [-794, -596, -397, -196]}, "seebeck_coefficient_by_axis_microvolt_per_K": {"a": {"300 K": [-733, -535, -337, -143], "600 K": [-796, -598, -399, -202], "900 K": [-826, -628, -429, -230]}, "c": {"300 K": [-726, -527, -329, -132], "600 K": [-774, -576, -377, -176], "900 K": [-796, -598, -399, -198]}}, "conductivity_over_relaxation_time_1e18_per_ohm_m_s": {"300 K": [0.012, 0.12, 1.2, 12], "600 K": [0.011, 0.11, 1.1, 11], "900 K": [0.0097, 0.097, 0.96, 9.2]}, "conductivity_over_relaxation_time_by_axis_1e18_per_ohm_m_s": {"a": {"300 K": [0.0074, 0.074, 0.74, 7.3], "600 K": [0.0072, 0.072, 0.72, 7.2], "900 K": [0.0067, 0.067, 0.67, 6.6]}, "c": {"300 K": [0.022, 0.22, 2.2, 21], "600 K": [0.019, 0.19, 1.9, 18], "900 K": [0.015, 0.15, 1.5, 14]}}, "fermi_level_above_the_conduction_band_bottom_eV": {"300 K": [-0.17, -0.11, -0.04, 0.03], "600 K": [-0.37, -0.25, -0.13, 0.0], "900 K": [-0.59, -0.42, -0.23, -0.04]}, "conductivity_mass_in_electron_masses": {"300 K": [2.3, 2.3, 2.3, 2.4], "600 K": [2.5, 2.5, 2.6, 2.6], "900 K": [2.9, 2.9, 2.9, 3.1]}, "seebeck_mass_in_electron_masses": {"300 K": [6.2, 6.2, 6.1, 5.3], "600 K": [4.7, 4.7, 4.7, 4.3], "900 K": [3.9, 3.9, 3.8, 3.6]}, "highest_power_factor_over_relaxation_time_1e10_W_per_m_K2_s": {"300 K": 23, "600 K": 38, "900 K": 42}, "doping_at_that_power_factor_per_cm3": {"300 K": 7e+20, "600 K": 1e+21, "900 K": 1e+21}, "seebeck_coefficient_at_that_power_factor_microvolt_per_K": {"300 K": -171, "600 K": -188, "900 K": -213}, "gap_of_these_bands_eV": 3.51}, "ground_state": {"method": "r²SCAN", "program": "dft", "energy_above_hull_meV_per_atom": 0, "magnetic_order": "none"}, "notes_on_the_results": {"notes": ["The bands have a gap of 3.51 eV, against a gap of 3.51 eV without spin–orbit coupling.", "Within 0.3 eV of their bottom, the conduction bands have minima at a point near k = (0.3, −0.29, 0.08) (one valley). Here k is in the reciprocal axes of the conventional cell. Valleys with a barrier of under 15 meV between them count as one.", "The highest power factor is sought among the dopings of 10¹⁷ to 10²¹ per cm³ that give the coefficient the carriers' own sign, and leave the Fermi level within 0.5 eV of the gap. At 600 and 900 K it is still rising at one of those limits."]}, "run_times": {"this_property": ["r²SCAN+SOC single point with band energies, 2 runs (10 atoms, 98 k-points): 10 s (bands at 60 k-points) and 26 s (bands at 300 k-points) on 16 vCPUs (AMD EPYC).", "BoltzTraP2, band interpolation and Boltzmann transport (10 atoms, 14 bands, 320 irreducible k-points): 8 s on 4 vCPUs (AMD EPYC).", "BoltzTraP2, band interpolation and search for valleys (10 atoms, 14 bands, 320 irreducible k-points): 2 s on 4 vCPUs (AMD EPYC).", "Together these used 10 vCPU-minutes."]}}